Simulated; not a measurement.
{"formula": "Ga4SnSb2Se", "space_group": "I-42m", "property": "Mössbauer parameters", "of": {"nucleus": "121Sb"}, "method": {"name": "r²SCAN+rVV10", "program": "dft", "known_error": "In our tests its isomer shifts missed 16 measured ones by 0.5 mm/s on average, and its quadrupole couplings missed 83 measured ones of various elements, three of them Sb's, by 10% in the median."}, "notes": ["The parameters are for atoms at rest. Velocities are for the γ ray of 37.13 keV. The coupling is eQVzz, for the ground level's tabulated quadrupole moment Q of −543 mb (Stone, IAEA, INDC(NDS)-0833, 2021).", "The isomer shift is against InSb, from the density at the nucleus by a straight line that is fitted to the measured shifts of 16 sites. In our tests that line put InSb itself at +0.47 mm/s, and not at zero. How well it ranks similar crystals hasn't been tested.", "Spin–orbit coupling is left out, which can move the gradients at and beside Sn and Sb. In our tests it moved some heavy elements' by next to nothing, and Bi's in Bi₂Se₃ by over half.", "The remaining notes are on the crystal's structure and ground state.", "The ground state's two gaps alone don't show whether spin–orbit coupling has inverted the bands.", "With spin–orbit coupling a gap in r²SCAN+rVV10 is usually too narrow, unless the bands are inverted, so it needn't be nearer the real one than the gap without."], "caution": "The crystal's structure or ground state is in some doubt; see the notes after the results.", "values": {"sites": {"Sb": {"isomer_shift_mm_per_s": 0.69, "quadrupole_coupling_mm_per_s": -0.99, "Vzz_1e21_V_per_m2": 2.27, "asymmetry": 0, "Vzz_axis": "along c"}}}, "structure": {"cell": {"a": 6.032, "c": 12.081}, "sites": [["Ga", "8i", 0.2473, 0.2473, 0.3778], ["Sn", "2a", 0, 0, 0], ["Sb", "4d", 0, 0.5, 0.25], ["Se", "2b", 0, 0, 0.5]], "relaxed_in": "r²SCAN+rVV10", "starting_structure": "a calculated one from the Alexandria database"}, "ground_state": {"method": "r²SCAN+rVV10", "program": "dft", "energy_above_hull_meV_per_atom": 47, "magnetic_order": "none"}, "notes_on_the_results": {"notes": ["By Löwdin's projections, Sb's valence shell holds 1.41 s and 3.37 p electrons, of which the p orbital along the axis of Vzz holds 1.11 electrons, and the two across it 1.13 each on average. These counts move charge from anions to cations, so they compare only between sites with like neighbours, and to about 0.03 electron. In our tests an imbalance of under 0.2 electron followed the gradient poorly. In a few test crystals an s electron was worth about −19 mm/s of shift, and a p electron +1.", "The remaining notes are on the crystal's structure and ground state.", "In r²SCAN+rVV10, a gap as narrow as this crystal's is often half the real one, or less."]}, "run_times": {"this_property": ["r²SCAN+rVV10 single point with electric field gradients (8 atoms, 200 k-points): 18 s on 4 vCPUs (AMD EPYC).", "r²SCAN+rVV10 single point (8 atoms, 200 k-points): 14 s on 4 vCPUs (AMD EPYC).", "Together these used 2.1 vCPU-minutes."]}}